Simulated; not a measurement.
{"formula": "BaCaMgTe3", "space_group": "Cmcm", "property": "Seebeck coefficient against doping and temperature", "of": {"carriers": "electrons"}, "method": {"name": "Boltzmann equation at a constant relaxation time, on HSE06's bands with spin–orbit coupling, as our own script fitted them to its levels and r²SCAN's", "program": "The DFT code and BoltzTraP2 26.3.1", "known_error": "In our only tests with gaps over 1 eV in r²SCAN, on three oxides and TiCoSb, whose gaps reach 2.2 eV, it fell short of all 14 measured coefficients, typically by a third. Our checks add no k-points between the lines that a note describes, so a value can occasionally be off by several times what they show, above all where many bands cross near an edge, as in a supercell."}, "notes": ["Each mass is that of one parabolic band with as many electrons and the same conductivity or Seebeck coefficient.", "The values without an axis are for grains of all orientations side by side.", "While one sign of carrier conducts, the coefficient depends on how the relaxation time changes with energy, and not on its length. The second set of values has scattering in proportion to the density of states, which in doped crystals missed measurements by more, nearly always falling short, and sometimes had the wrong sign.", "The highest power factor is sought among the dopings of 10¹⁷ to 10²¹ per cm³ that give the coefficient the carriers' own sign, and leave the Fermi level within 0.5 eV of the gap.", "Doping only moves the Fermi level in the static crystal's bands, which is crude at 10²¹ per cm³. Phonon drag and polarons are left out, and whether the crystal can be so doped or so heated isn't calculated.", "The remaining notes are on the crystal's structure and ground state.", "The gap in r²SCAN+rVV10 is typically 20 to 30% too narrow, by our tests.", "With spin–orbit coupling a gap in r²SCAN+rVV10 is usually too narrow, so it needn't be nearer the real one than the gap without."], "caution": "Some of these results are doubtful; see the notes after them.", "values": {"net_doping_per_cm3": [1e+18, 1e+19, 1e+20, 1e+21], "seebeck_coefficient_microvolt_per_K": {"300 K": [-388, -199, -62, null], "600 K": [-479, -284, -115, null], "900 K": [-534, -338, -158, null]}, "seebeck_coefficient_with_scattering_by_density_of_states_microvolt_per_K": {"300 K": [-343, -158, -37, null], "600 K": [-430, -237, -76, null], "900 K": [-481, -285, -109, null]}, "seebeck_coefficient_by_axis_microvolt_per_K": {"a": {"300 K": [-388, -198, -61, null], "600 K": [-478, -284, -115, null], "900 K": [-534, -338, -158, null]}, "b": {"300 K": [-391, -202, -65, null], "600 K": [-484, -290, -120, null], "900 K": [-541, -345, -164, null]}, "c": {"300 K": [-386, -197, -59, null], "600 K": [-475, -280, -109, null], "900 K": [-525, -329, -146, null]}}, "conductivity_over_relaxation_time_1e18_per_ohm_m_s": {"300 K": [0.068, 0.67, 6.3, null], "600 K": [0.065, 0.65, 6.2, null], "900 K": [0.063, 0.62, 6.0, null]}, "conductivity_over_relaxation_time_by_axis_1e18_per_ohm_m_s": {"a": {"300 K": [0.11, 1.1, 9.9, null], "600 K": [0.1, 1.0, 9.7, null], "900 K": [0.099, 0.98, 9.4, null]}, "b": {"300 K": [0.053, 0.53, 5.2, null], "600 K": [0.052, 0.52, 5.2, null], "900 K": [0.052, 0.52, 5.1, null]}, "c": {"300 K": [0.043, 0.43, 3.8, null], "600 K": [0.041, 0.4, 3.7, null], "900 K": [0.038, 0.38, 3.5, null]}}, "undoped_seebeck_coefficient_microvolt_per_K": {"900 K": -392}, "undoped_seebeck_coefficient_with_scattering_by_density_of_states_microvolt_per_K": {"900 K": -826}, "undoped_seebeck_coefficient_by_axis_microvolt_per_K": {"a": {"900 K": -628}, "b": {"900 K": -489}, "c": {"900 K": 87}}, "undoped_conductivity_over_relaxation_time_1e18_per_ohm_m_s": {"900 K": 2.6e-05}, "undoped_conductivity_over_relaxation_time_by_axis_1e18_per_ohm_m_s": {"a": {"900 K": 3.5e-05}, "b": {"900 K": 2e-05}, "c": {"900 K": 2.1e-05}}, "undoped_carriers_of_each_sign_per_cm3": {"900 K": 270000000000000.0}, "fermi_level_above_the_conduction_band_bottom_eV": {"300 K": [-0.05, 0.02, 0.17, null], "600 K": [-0.16, -0.03, 0.15, null], "900 K": [-0.29, -0.1, 0.13, null]}, "conductivity_mass_in_electron_masses": {"300 K": [0.42, 0.42, 0.45, null], "600 K": [0.43, 0.43, 0.46, null], "900 K": [0.45, 0.45, 0.47, null]}, "seebeck_mass_in_electron_masses": {"300 K": [0.44, 0.44, 0.45, null], "600 K": [0.45, 0.45, 0.46, null], "900 K": [0.46, 0.46, 0.47, null]}, "highest_power_factor_over_relaxation_time_1e10_W_per_m_K2_s": {"300 K": 3.0, "600 K": 8.2, "900 K": 15}, "doping_at_that_power_factor_per_cm3": {"300 K": 3e+19, "600 K": 8e+19, "900 K": 2e+20}, "seebeck_coefficient_at_that_power_factor_microvolt_per_K": {"300 K": -133, "600 K": -131, "900 K": -130}, "gap_of_these_bands_eV": 1.92}, "structure": {"cell": {"a": 4.603, "b": 15.197, "c": 11.706}, "sites": [["Ba", "4c", 0, 0.247, 0.25], ["Ca", "4a", 0, 0, 0], ["Mg", "4c", 0, 0.5295, 0.25], ["Te", "4c", 0, 0.9222, 0.25], ["Te", "8f", 0, 0.3612, 0.563]], "relaxed_in": "r²SCAN+rVV10", "starting_structure": "a calculated one from the Open Quantum Materials Database"}, "ground_state": {"method": "r²SCAN+rVV10", "program": "dft", "energy_above_hull_meV_per_atom": 24, "magnetic_order": "none"}, "notes_on_the_results": {"notes": ["The bands are r²SCAN's, corrected by a fit to HSE06's own levels at 36 k-points. Near the edges the fit misses a point that is left out of it by about 1 meV, on average.", "The bands have a gap of 1.92 eV, against a gap of 1.64 eV in r²SCAN with spin–orbit coupling.", "Within 0.3 eV of their bottom, the conduction bands have minima at the zone-boundary point k = (0, 1, 0) (one valley). Here k is in the reciprocal axes of the conventional cell. Valleys with a barrier of under 15 meV between them count as one. Where two bands cross, the interpolation can make the crossing look like a valley.", "The sums count the calculated bands' states within 1.2 eV of the band edges, with BoltzTraP2's limit on the Fermi function's argument (fd._FD_XMAX) set to 60. For the second set, our script finds the mean squared velocity at each energy in bins of 0.005 meV, on up to eight randomly shifted k-meshes.", "BoltzTraP2 interpolated the bands from 564 k-points that symmetry leaves distinct, and misses further points near the edges by about 1 meV. The crystal's lattice planes lie up to 11.7 Å apart, so each k-point near a band edge was put on a line of 16 across the zone, at right angles to those planes. As a check, the sums were repeated with lines of half as many, and with a Fourier series that is smoother from one line to the next, each time with other random shifts. That changes the given tables of Seebeck coefficients and conductivities by 4% or less, with a coefficient's size taken as at least 86 μV/K and at most 500.", "The undoped values hang on the gap, and the coefficient above all on the assumption that electrons and holes have the same relaxation time. At 900 K they hold only for a perfect crystal, since a real one's defects can outnumber so few carriers. At 300 and 600 K so few carriers cross the gap that they aren't given.", "A null Seebeck coefficient at one doping is where the Fermi level would lie over 0.5 eV beyond the gap, which wasn't calculated."]}, "run_times": {"this_property": ["r²SCAN single point, 2 runs (12 atoms): 12 s (24 k-points) and 22 s (96 k-points) on 4 vCPUs (AMD EPYC).", "r²SCAN single point with band energies (12 atoms, 24 k-points, bands at 49 k-points): 13 s on 16 vCPUs (AMD EPYC).", "r²SCAN single point with band energies (12 atoms, 24 k-points, bands at 8 k-points): 16 s on 4 vCPUs (AMD EPYC).", "r²SCAN+SOC single point with band energies, 5 runs (12 atoms, 24 k-points): from 12 s (bands at 6 k-points) to 87 s (bands at 55 k-points) on 16 vCPUs (Intel Xeon), summing to 3.7 min.", "Gaussian-process model of a hybrid's correction to the bands, 3 runs: 1 to 2 s each on 4 vCPUs (AMD EPYC), summing to 5 s.", "HSE06+SOC single point with band energies, 3 runs (12 atoms, 12 k-points, light settings): from 2.1 min (bands at 9 k-points) to 2.2 min (bands at 12 k-points) on 32 vCPUs (Intel Xeon), summing to 6.5 min.", "r²SCAN+SOC single point with band energies, 5 runs (12 atoms, 24 k-points): from 49 s (bands at 85 k-points) to 2.5 min (bands at 84 k-points) on 16 vCPUs (Intel Xeon), summing to 7.3 min.", "BoltzTraP2, band interpolation and Boltzmann transport, 3 runs (12 atoms, 10 bands): from 14 s (299 irreducible k-points) to 22 s (564 irreducible k-points) on 4 vCPUs (Intel Xeon), summing to 53 s.", "BoltzTraP2, band interpolation and search for valleys (12 atoms, 10 bands, 148 irreducible k-points): 3 s on 4 vCPUs (Intel Xeon).", "Together these used 6.6 vCPU-hours."]}}